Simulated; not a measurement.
{"formula": "Ca3NiPd2Pt6", "space_group": "R-3m", "property": "a calculation that gave no result", "of": {"calculation": "a calculation of field gradients", "settings": {"element": "Pt", "spin_orbit": false}}, "method": {"name": "a calculation of field gradients, for the crystal as relaxed in r²SCAN", "program": "dft"}, "notes": ["The remaining notes are on the crystal's structure and ground state.", "r²SCAN can give a metal moments that are too large, or that the real one lacks, and can choose the wrong order."], "structure": {"cell": {"a": 5.36, "c": 25.833}, "sites": [["Ca", "3a", 0, 0, 0], ["Ca", "6c", 0, 0, 0.1413], ["Ni", "3b", 0, 0, 0.5], ["Pd", "6c", 0, 0, 0.3323], ["Pt", "18h", 0.1663, 0.8337, 0.2456]], "relaxed_in": "r²SCAN", "starting_structure": "a calculated one from the Open Quantum Materials Database"}, "ground_state": {"method": "r²SCAN", "program": "dft", "energy_above_hull_meV_per_atom": 20, "magnetic_order": "antiferromagnetic"}, "notes_on_the_results": {"notes": ["The electrons settled in another state when they were calculated again."]}, "run_times": {"this_calculation": ["r²SCAN single point with electric field gradients (24 atoms, 432 k-points, spin-polarised, 800 eV cutoff): 4.7 min on 32 vCPUs (Intel Xeon).", "r²SCAN single point with electric field gradients, 2 runs (24 atoms, 225 k-points, spin-polarised, 800 eV cutoff): 6.2 min each on 16 vCPUs (AMD EPYC).", "Together these used 5.8 vCPU-hours."]}}